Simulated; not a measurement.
{"formula": "La2Ni3AgSi4", "space_group": "P-4m2", "property": "relaxed structure and formation energy", "method": {"name": "r²SCAN", "program": "dft", "known_error": "On alloys and other crystals with few anions or none in our tests, it missed measured formation enthalpies by 0.05 eV per atom and volumes by 1.5% on average. Its competing phases and elements may have used any of our builds. Put on one zero, their energies agreed within 0.13 meV per atom in nine of ten, but about one magnetic run in fifty ended in another state."}, "notes": ["A learned potential took the relaxation's first steps, and DFT finished it. No distortion of lower symmetry was looked for, except any that an order of spins or orbitals brings, so the crystal may be unstable against one.", "The hull is built from a list of measured and predicted phases of these elements, in the same method. Most of those were relaxed by a learned potential and then loosely by DFT, which in a few left the potential's cell as it was.", "In our tests the cohesive energies of 22 transition metals missed by 0.4 eV per atom on average, and a compound carries its elements' errors in proportion.", "The states at the Fermi level are averaged over about 0.1 eV.", "A label such as Ni1 counts that element's sites, in the structure's order.", "The formation energy is relative to double hcp La, ferromagnetic fcc Ni, fcc Ag and diamond Si.", "Our list of phases has no other structure of this formula, so none was compared."], "values": {"formation_energy_eV_per_atom": -0.672, "energy_above_hull_meV_per_atom": 49, "cohesive_energy_eV_per_atom": 5.01, "band_gap_eV": 0.0, "states_at_fermi_level_per_eV_per_atom": 0.46, "unenhanced_sommerfeld_coefficient_mJ_per_K2_per_mol_of_atoms": 1.07, "density_g_per_cm3": 6.62, "volume_Å3_per_atom": 16.92, "magnetic_order": "none", "dimensions_of_bonding": 3, "is_polar": false, "nearest_neighbours_Å": {"Ni–Si": 2.36, "Ag–Si": 2.5, "La–Si": 3.15}, "neighbours": {"La": "8 Si at 3.15 Å, 6 Ni (4 at 3.19 and 2 at 3.28 Å) and 2 Ag at 3.28 Å", "Ni1": "4 Si at 2.50 Å, 4 Ag at 2.93 Å and 4 La at 3.28 Å", "Ni2": "5 Si (4 at 2.36 and 1 at 2.39 Å) and 4 La at 3.19 Å", "Ag": "4 Si at 2.50 Å, 4 Ni at 2.93 Å and 4 La at 3.28 Å", "Si1 and Si2": "4 Ni at 2.36 Å, 4 Si at 2.93 Å and 4 La at 3.15 Å", "Si3": "3 Ni (1 at 2.39 and 2 at 2.50 Å), 2 Ag at 2.50 Å and 4 La at 3.15 Å"}, "shortest_distances_of_other_pairs_Å": {"Ni–Ni": 3.7}, "lowest_mixture_of_other_formulas": [{"formula": "LaNi2Si2", "space_group": "I4/mmm", "share_of_atoms": 0.5, "formation_energy_eV_per_atom": -0.778, "structure_is_from": "the Materials Project"}, {"formula": "LaNiSi2", "space_group": "Cmcm", "share_of_atoms": 0.4, "formation_energy_eV_per_atom": -0.832, "structure_is_from": "the Materials Project"}, {"formula": "Ag", "share_of_atoms": 0.1}], "energy_above_that_mixture_meV_per_atom": 49}, "structure": {"cell": {"a": 4.148, "c": 9.836}, "sites": [["La", "2g", 0, 0.5, 0.2586], ["Ni", "1a", 0, 0, 0], ["Ni", "2g", 0, 0.5, 0.6143], ["Ag", "1b", 0.5, 0.5, 0], ["Si", "1c", 0.5, 0.5, 0.5], ["Si", "1d", 0, 0, 0.5], ["Si", "2g", 0, 0.5, 0.8575]], "relaxed_in": "r²SCAN", "before_relaxation": {"source": "a guess, made by putting other elements into a known structure and scaling its cell", "space_group": "P-4m2", "cell": {"a": 4.196, "c": 9.703}, "sites": [["La", "2g", 0, 0.5, 0.2501], ["Ni", "1a", 0, 0, 0], ["Ni", "2g", 0, 0.5, 0.62], ["Ag", "1b", 0.5, 0.5, 0], ["Si", "1c", 0.5, 0.5, 0.5], ["Si", "1d", 0, 0, 0.5], ["Si", "2g", 0, 0.5, 0.8702]]}}, "notes_on_the_results": {"notes": ["No lower state came from starting with parallel or opposed spins. The first, coarse run had moments, which died in the relaxation."]}, "run_times": {"relaxation_and_ground_state": ["The learned potential PET-OMat, first guess at the structure, which DFT may not use (10 atoms): 8 s on 4 vCPUs (Intel Xeon).", "r²SCAN single point, 10 runs: from 10 s (10 atoms, 256 k-points, light settings) to 69 s (20 atoms, 98 k-points, spin-polarised, light settings) on 4 vCPUs, summing to 4.5 min.", "r²SCAN single point (20 atoms, 128 k-points, spin-polarised, light settings): 31 s on 16 vCPUs (AMD EPYC).", "r²SCAN relaxation, 2 runs (10 atoms, 256 k-points, spin-polarised, 5 steps): 18 to 20 s each on 16 vCPUs (AMD EPYC).", "r²SCAN single point with band energies (10 atoms, 256 k-points, bands at 144 k-points): 11 s on 16 vCPUs (AMD EPYC).", "Together these used 40 vCPU-minutes."]}}